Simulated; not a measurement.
{"formula": "CaSc2O4", "space_group": "Pnma", "property": "infrared spectrum", "method": {"name": "r²SCAN, from the harmonic vibrations at Γ and the Born charges", "program": "dft", "known_error": "In our tests of r²SCAN on 200 measured infrared and Raman lines of 41 crystals, half of the frequencies were within 1.6% and nine in ten within 7%, soft ones worst, but no intensity was compared with a measurement."}, "notes": ["By symmetry, the optical modes are 14Ag + 7B1g + 14B2g + 7B3g, seen in Raman spectra alone; 13B1u + 6B2u + 13B3u, seen in infrared spectra alone; and 7Au, seen in neither.", "The lines are at their harmonic, transverse frequencies. Stability away from Γ wasn't calculated. Only some are described one by one, mostly the strongest. Intensities are areas, averaged over directions and for a mole of the formula as it's written. A relative one has the largest as 100, and is null where symmetry forbids the line. Brackets give the direction of the field that is absorbed. Only the main shares of the kinetic energy are given. A line with no motion named may still stretch bonds.", "The remaining notes are on the crystal's structure and ground state.", "The gap in r²SCAN is typically 20 to 30% too narrow, by our tests."], "values": {"infrared_active_lines": 32, "strongest_line_cm-1": 303, "its_intensity_km_per_mol": 2242, "total_intensity_km_per_mol": 7049, "highest_polar_longitudinal_frequency_cm-1": 716, "lines": [{"frequency_cm-1": 106, "symmetry": "B3u (∥ a)", "relative_intensity": 3, "raman_active": false, "kinetic_energy": "O 49%, Sc 41%"}, {"frequency_cm-1": 213, "symmetry": "B3u (∥ a)", "relative_intensity": 14, "raman_active": false, "kinetic_energy": "Ca 42%, Sc 29%, O 29%"}, {"frequency_cm-1": 222, "symmetry": "B1u (∥ c)", "relative_intensity": 10, "raman_active": false, "kinetic_energy": "Sc 45%, O 37%, Ca 18%"}, {"frequency_cm-1": 253, "symmetry": "B1u (∥ c)", "relative_intensity": 12, "raman_active": false, "kinetic_energy": "O 68%, Ca 25%"}, {"frequency_cm-1": 303, "symmetry": "B2u (∥ b)", "relative_intensity": 100, "raman_active": false, "kinetic_energy": "O 70%, Sc 25%", "motion": "stretches Sc–O"}, {"frequency_cm-1": 352, "symmetry": "B1u (∥ c)", "relative_intensity": 42, "raman_active": false, "kinetic_energy": "O 53%, Sc 44%", "motion": "stretches Sc–O"}, {"frequency_cm-1": 352, "symmetry": "B3u (∥ a)", "relative_intensity": 38, "raman_active": false, "kinetic_energy": "O 68%, Sc 30%", "motion": "stretches Sc–O"}, {"frequency_cm-1": 384, "symmetry": "B1u (∥ c)", "relative_intensity": 18, "raman_active": false, "kinetic_energy": "O 47%, Sc 44%", "motion": "stretches Sc–O"}, {"frequency_cm-1": 418, "symmetry": "B3u (∥ a)", "relative_intensity": 10, "raman_active": false, "kinetic_energy": "O 66%, Sc 29%", "motion": "stretches Sc–O"}, {"frequency_cm-1": 692, "symmetry": "B2g", "relative_intensity": null, "raman_active": true, "kinetic_energy": "O 84%", "motion": "stretches Sc–O"}], "all_absorbing_lines_cm-1": [106, 124, 137, 154, 172, 180, 213, 222, 236, 253, 266, 293, 294, 303, 313, 314, 352, 352, 357, 367, 384, 418, 433, 445, 454, 472, 563, 563, 612, 630, 657, 669], "their_relative_intensities": [3, 0, 0, 1, 0, 1, 14, 10, 9, 12, 4, 1, 0, 100, 6, 0, 42, 38, 0, 8, 18, 10, 8, 8, 9, 9, 0, 0, 0, 0, 0, 2]}, "structure": {"cell": {"a": 9.44, "b": 3.137, "c": 11.095}, "sites": [["Ca", "4c", 0.2443, 0.25, 0.1527], ["Sc", "4c", 0.0701, 0.25, 0.3876], ["Sc", "4c", 0.0802, 0.25, 0.893], ["O", "4c", 0.08, 0.25, 0.5756], ["O", "4c", 0.2923, 0.25, 0.828], ["O", "4c", 0.3765, 0.25, 0.524], ["O", "4c", 0.478, 0.25, 0.284]], "relaxed_in": "r²SCAN", "starting_structure": "a measured one from the Crystallography Open Database"}, "ground_state": {"method": "r²SCAN", "program": "dft", "energy_above_hull_meV_per_atom": 0, "magnetic_order": "none"}, "notes_on_the_results": {"notes": ["The Born charges, as means over directions and each element's atoms, are 2.47 for Ca, 3.78 for Sc and −2.51 for O."]}, "run_times": {"this_property": ["r²SCAN DFPT Γ-point phonons, permittivity and Born charges with their ground state (28 atoms, 32 k-points, 192-point k-mesh for the field's response in a reduced basis): 17 min on 16 vCPUs (Intel Xeon)."]}}